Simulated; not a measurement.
{"formula": "Tl", "space_group": "P6_3/mmc", "property": "the elastic constants, and the bulk, shear and Young's moduli", "method": {"name": "small strains, starting from the crystal as relaxed in LAK", "program": "VASP 6.6.1", "run_in": "LAK", "as_run": ["VASP strained the relaxed crystal, in LAK."], "in_general": "The cell is strained slightly along each independent direction, its atoms are relaxed, and the elastic constants are read from the stresses, in the ground state's own method and magnetic order. The moduli are Hill's means for a dense polycrystal at 0 K. They say how a perfect crystal gives at first, and nothing of when it yields or breaks. Our DFT code, VASP or ABINIT gives the forces and stresses, and our own scripts fit the constants to them. Outside our DFT code they also relax the atoms, and they correct VASP's stress for its cutoff."}, "notes": ["VASP strained the relaxed crystal, in LAK."], "values": {"bulk_modulus_in_GPa": 20, "shear_modulus_in_GPa": 5, "Young's_modulus_in_GPa": 13}, "structure": {"cell": {"a": 3.736, "c": 5.903}, "sites": [["Tl", "2c", "1/3", "2/3", 0.25]], "relaxed_in": "LAK", "starting_structure": "a measured one from the Crystallography Open Database"}, "notes_on_the_results": {"notes": ["Elastic constants in GPa (atoms relaxed under strains of about 2%, x along a and y in the plane of a and b): C₁₁ = 24.8, C₁₂ = 18.6, C₁₃ = 14.9, C₃₃ = 33.6, C₄₄ = 5.5.", "A polycrystal, by Hill's mean: bulk modulus 19.9 GPa, shear modulus 4.8 GPa, Young's modulus 13.3 GPa, Poisson's ratio 0.39."]}, "run_times": {"this_calculation": ["The learned potential PET-OMat, finite-difference Hessian to precondition DFT's relaxation, 4 runs (2 atoms): 1 to 13 s each on 4 vCPUs (AMD EPYC), summing to 27 s.", "VASP, LAK relaxation in a fixed cell for the elastic constants, 2 runs (2 atoms, 6,776 k-points, 1 step): 94 s to 1.8 min each on 16 vCPUs.", "VASP, LAK relaxation in a fixed cell for the elastic constants, 2 runs (2 atoms, 6,776 k-points, 4 steps): 14 min each on 32 vCPUs.", "Together these used 16 vCPU-hours."]}}